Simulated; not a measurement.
{"material": "amorphous SiO₂/largely crystalline HfO₂ with an oxide layer of 50% Ce and 50% Te", "family": "dipole layers between amorphous silica and largely crystalline hafnia", "design": {"dopant": "Ce", "codopant": "Te", "share": 50}, "added_cations_1e14_per_cm2": {"Ce": 3.63, "Te": 3.63}, "method": "Learned potentials made this structure. NEP89 quenched the two films, and PET-MAD relaxed them, and then, with every mass set to 25 u, melted the middle of the stack at 5000 K, held it at 3200 K for 4.5 ps, cooled it to 1400 K in 9 ps and then to 100 K, and relaxed it. r²SCAN at 500 eV (PAW, Γ point, dipole correction) then relaxed it for up to 12 steps, towards 0.12 eV/Å. Atoms tagged 0 stayed where the potentials put them, and those tagged 2 moved as one body. The undoped stacks' and crystalline oxides' values were calculated beforehand in the DFT code, with the same PAW files. A threshold shift is the vacuum step of a blank, which is the same stack with a layer of HfO₂, less this stack's.", "check_against_measurements": "This method missed its check: for six elements, differences between mean shifts were 0.32 V off, where 0.25 was allowed and predicting no change gives 0.44. That supports a large change's direction, and not its size. The other quantities are unchecked. No measured shift was compared for Ce. No measured shift was compared for Te.", "limits": "There is no silicon channel, gate metal or fixed charge, and the layer was put at the interface by hand. The potentials have no explicit long-range electrostatics. PET-MAD's energies favour large dipoles more than r²SCAN's do, so it probably exaggerates differences between layers. The slab's free faces can set its gap. The melt's height is fixed by an assumed volume for each oxide, which the added thickness mostly repeats.", "note": "This is one small glass. Its step scatters from glass to glass by 0.6 to 1.2 V, depending on the layer, so only the mean of many is a prediction. A state's shares are as the DFT code divides it among the atoms, and another division would give other shares.", "zero_of_the_shifts": "The blank only adds HfO₂ to HfO₂, which should shift nothing, yet its vacuum step lies 0.26 ± 0.05 V from that of the stack with no layer, for an unknown cause. So the zero of these shifts is unsure by about that much, and those from the blank were mostly more negative than the measured ones.", "threshold_shift_of_all_cells_V": {"mean": -0.607, "standard_error": 0.07, "cells": 121, "mean_from_the_stack_with_no_layer": -0.352}, "r2SCAN": {"vacuum_step_hafnia_less_silica_eV": -0.866, "slab_gap_eV": 1.203, "highest_filled_state_shares": {"O": 0.78, "Si": 0.0, "Hf": 0.02, "Ce": 0.16, "Te": 0.04}, "lowest_empty_state_shares": {"O": 0.03, "Si": 0.0, "Hf": 0.0, "Ce": 0.97, "Te": 0.0}, "threshold_shift_V": -0.925, "largest_force_left_eV_per_angstrom": 0.098, "dopants": {"Ce": {"effective_coordination_number": 4.61, "oxygen_bond_angstrom": 2.205, "share_of_its_oxygens_on_Si": 0.44, "share_of_its_oxygens_on_Hf": 0.39}, "Te": {"effective_coordination_number": 3.22, "oxygen_bond_angstrom": 1.921, "share_of_its_oxygens_on_Si": 0.15, "share_of_its_oxygens_on_Hf": 0.54}}, "Si_O_Si_bridges": 43, "oxygens_on_one_Si": 10, "O_O_bonds": 0}, "structure_from_the_learned_potentials": {"cell_angstrom": [10.5, 10.5, 30.0], "elements": "O O Si O Si O Si O O O O Si O Si O O Si O O O O O O Si O O O O Si O O O Si Si Si O O Si O O Si O Si O O Si Si O O Si O Si Si O Si Si O O O O O O O O O O O Si O O Si Si Hf O O Hf O Hf Hf O O O O O O Hf O Hf O O O O O Hf Hf O Hf Hf O O Hf Hf O O Hf Hf Hf O O Hf O Hf O O O O O O Hf Hf O O O Hf O Hf O O O O O O O O O O O O Hf O O O Hf Hf O Ce Ce Te Te O O O O O O O O Te O O Ce O Te O O O O Ce", "tags": "111000110001001010101111110011110111101001001100010100001011100110110101222222112212222211212222122111211211212111222212121211211121111121121121111111111111111111111111", "positions_angstrom": [[7.766, 1.332, 14.334], [3.452, 6.66, 9.367], [1.388, 7.92, 11.438], [10.055, 2.446, 9.119], [4.059, 4.326, 6.169], [10.076, 6.903, 7.961], [0.826, 6.5, 14.119], [3.384, 9.677, 14.781], [9.13, 8.247, 6.082], [6.52, 6.773, 7.924], [8.006, 0.011, 6.014], [3.853, 8.096, 10.03], [5.602, 4.932, 6.103], [1.937, 6.441, 5.861], [1.073, 7.473, 9.917], [5.473, 0.71, 6.752], [7.327, 0.253, 13.228], [7.048, 4.171, 8.156], [7.759, 4.932, 14.404], [9.766, 10.467, 7.867], [9.163, 0.304, 10.306], [5.436, 8.134, 9.871], [3.414, 9.581, 9.486], [3.38, 0.719, 9.565], [3.4, 4.396, 10.441], [8.378, 6.668, 12.554], [3.003, 5.303, 5.323], [2.064, 6.485, 7.487], [9.83, 10.361, 11.716], [6.303, 9.79, 14.074], [1.246, 4.678, 9.048], [5.144, 3.046, 12.236], [3.913, 1.186, 6.596], [7.243, 6.832, 11.415], [7.508, 4.272, 9.759], [6.56, 0.819, 11.926], [1.029, 6.768, 12.511], [9.46, 9.825, 6.377], [6.801, 5.449, 10.649], [7.665, 1.368, 8.209], [1.809, 9.397, 6.119], [7.872, 7.73, 10.163], [6.841, 5.403, 7.101], [6.835, 9.361, 8.128], [8.627, 9.916, 12.69], [0.059, 3.832, 9.792], [6.793, 7.977, 8.983], [0.389, 10.054, 5.593], [3.007, 0.001, 5.886], [5.843, 2.042, 11.168], [3.948, 2.685, 5.877], [2.891, 5.096, 9.048], [1.074, 7.456, 8.322], [0.328, 6.162, 5.556], [9.141, 1.09, 8.883], [9.542, 6.713, 6.434], [2.413, 2.381, 12.875], [3.537, 4.511, 7.65], [4.758, 1.36, 10.151], [7.02, 2.871, 10.398], [9.119, 4.598, 9.917], [3.166, 1.264, 8.041], [1.465, 8.93, 7.682], [0.734, 3.407, 11.214], [3.051, 8.087, 11.51], [2.218, 7.992, 5.357], [0.155, 1.116, 12.323], [8.266, 6.494, 14.175], [8.254, 5.712, 6.321], [2.121, 1.182, 10.492], [6.946, 0.243, 7.258], [1.37, 1.978, 11.712], [9.871, 8.732, 24.239], [2.867, 2.234, 22.671], [8.116, 4.638, 24.666], [8.119, 0.824, 23.151], [9.865, 2.236, 22.668], [4.618, 0.824, 23.154], [6.499, 7.591, 17.115], [8.147, 3.588, 20.897], [2.867, 7.482, 22.654], [1.119, 9.876, 24.671], [7.931, 8.906, 20.388], [8.122, 9.88, 24.672], [9.869, 4.955, 22.851], [6.369, 8.733, 24.243], [6.367, 10.209, 22.862], [1.12, 6.07, 23.134], [6.469, 3.846, 19.044], [1.131, 3.639, 20.71], [4.615, 9.88, 24.677], [1.082, 8.874, 20.765], [9.874, 7.482, 22.651], [2.869, 3.488, 24.252], [6.368, 3.491, 24.247], [8.116, 2.194, 24.623], [2.816, 2.456, 20.561], [9.867, 3.488, 24.25], [9.87, 10.209, 22.856], [9.837, 6.4, 19.106], [4.532, 10.3, 19.354], [8.213, 5.036, 19.483], [4.62, 2.192, 24.627], [8.09, 6.363, 21.047], [6.3, 7.75, 20.464], [1.119, 0.823, 23.15], [9.918, 2.488, 20.533], [1.164, 6.318, 20.99], [1.119, 7.434, 24.61], [9.777, 7.837, 20.489], [1.119, 4.632, 24.668], [1.052, 5.153, 19.24], [4.728, 7.734, 16.149], [9.931, 9.172, 18.923], [6.369, 4.956, 22.846], [8.121, 7.44, 24.605], [6.364, 2.235, 22.667], [2.87, 4.952, 22.854], [2.798, 7.725, 20.548], [8.119, 6.073, 23.132], [6.316, 0.809, 19.128], [4.62, 4.637, 24.668], [6.141, 5.468, 16.639], [2.868, 8.731, 24.242], [1.146, 1.096, 21.024], [8.36, 10.498, 18.924], [1.114, 2.189, 24.624], [4.62, 6.252, 20.803], [3.287, 3.841, 15.542], [10.086, 1.179, 19.005], [6.371, 7.485, 22.653], [4.59, 8.88, 20.923], [4.929, 5.54, 13.962], [4.658, 3.592, 20.683], [8.202, 1.081, 20.878], [1.889, 7.329, 14.965], [4.622, 7.439, 24.605], [2.854, 1.129, 19.069], [6.459, 2.325, 20.535], [2.869, 10.207, 22.858], [6.911, 6.525, 18.82], [4.609, 1.13, 21.022], [4.619, 6.071, 23.133], [1.134, 10.317, 19.24], [4.423, 10.442, 17.167], [3.448, 4.214, 12.568], [6.77, 0.686, 16.166], [6.019, 4.448, 15.103], [1.47, 3.874, 15.83], [7.221, 7.4, 15.018], [9.808, 6.677, 14.655], [5.534, 8.541, 18.691], [5.993, 7.467, 12.236], [9.832, 3.912, 18.978], [2.894, 3.957, 19.004], [1.465, 9.811, 17.132], [4.93, 1.621, 15.21], [3.36, 0.773, 15.793], [1.19, 5.25, 17.056], [2.865, 9.096, 19.042], [2.583, 8.143, 16.907], [2.563, 6.622, 18.83], [4.645, 4.88, 19.233], [8.111, 1.414, 17.392], [0.455, 9.194, 11.678], [1.211, 4.883, 14.164], [7.567, 9.326, 17.253], [4.979, 8.062, 13.985]]}, "structure_after_r2SCAN": {"cell_angstrom": [10.5, 10.5, 30.0], "elements": "O O Si O Si O Si O O O O Si O Si O O Si O O O O O O Si O O O O Si O O O Si Si Si O O Si O O Si O Si O O Si Si O O Si O Si Si O Si Si O O O O O O O O O O O Si O O Si Si Hf O O Hf O Hf Hf O O O O O O Hf O Hf O O O O O Hf Hf O Hf Hf O O Hf Hf O O Hf Hf Hf O O Hf O Hf O O O O O O Hf Hf O O O Hf O Hf O O O O O O O O O O O O Hf O O O Hf Hf O Ce Ce Te Te O O O O O O O O Te O O Ce O Te O O O O Ce", "tags": "111000110001001010101111110011110111101001001100010100001011100110110101222222112212222211212222122111211211212111222212121211211121111121121121111111111111111111111111", "positions_angstrom": [[7.756, 1.273, 14.356], [3.494, 6.628, 9.364], [1.455, 7.874, 11.425], [10.055, 2.446, 9.119], [4.059, 4.326, 6.169], [10.076, 6.903, 7.961], [1.018, 6.228, 14.007], [3.726, 9.348, 14.719], [9.13, 8.247, 6.082], [6.52, 6.773, 7.924], [8.006, 0.011, 6.014], [3.88, 8.079, 10.002], [5.602, 4.932, 6.103], [1.937, 6.441, 5.861], [1.113, 7.447, 9.908], [5.473, 0.71, 6.752], [7.413, 0.177, 13.234], [7.048, 4.171, 8.156], [8.136, 4.66, 14.039], [9.766, 10.467, 7.867], [9.21, 0.279, 10.298], [5.464, 8.128, 9.894], [3.442, 9.553, 9.434], [3.426, 0.686, 9.542], [3.469, 4.328, 10.394], [8.627, 6.595, 12.383], [3.003, 5.303, 5.323], [2.064, 6.485, 7.487], [9.911, 10.329, 11.694], [6.517, 9.6, 14.086], [1.274, 4.67, 9.05], [5.245, 2.901, 12.214], [3.913, 1.186, 6.596], [7.416, 6.768, 11.33], [7.55, 4.218, 9.739], [6.628, 0.696, 11.913], [1.174, 6.646, 12.435], [9.46, 9.825, 6.377], [6.861, 5.394, 10.634], [7.665, 1.368, 8.209], [1.809, 9.397, 6.119], [7.946, 7.696, 10.074], [6.841, 5.403, 7.101], [6.835, 9.361, 8.128], [8.742, 9.894, 12.702], [0.087, 3.823, 9.784], [6.793, 7.977, 8.983], [0.389, 10.054, 5.593], [3.007, 0.001, 5.886], [5.936, 1.922, 11.129], [3.948, 2.685, 5.877], [2.916, 5.075, 9.052], [1.074, 7.456, 8.322], [0.328, 6.162, 5.556], [9.141, 1.09, 8.883], [9.542, 6.713, 6.434], [2.492, 2.359, 12.818], [3.537, 4.511, 7.65], [4.84, 1.272, 10.107], [7.103, 2.799, 10.385], [9.149, 4.592, 9.888], [3.166, 1.264, 8.041], [1.465, 8.93, 7.682], [0.764, 3.382, 11.191], [3.106, 8.073, 11.481], [2.218, 7.992, 5.357], [0.232, 1.09, 12.284], [8.538, 6.264, 13.974], [8.254, 5.712, 6.321], [2.179, 1.164, 10.466], [6.946, 0.243, 7.258], [1.432, 1.97, 11.674], [10.333, 7.905, 24.063], [3.329, 1.408, 22.495], [8.578, 3.812, 24.49], [8.582, -0.002, 22.975], [10.327, 1.41, 22.492], [5.08, -0.002, 22.978], [6.888, 6.937, 16.966], [8.586, 2.805, 20.692], [3.329, 6.655, 22.478], [1.581, 9.05, 24.495], [8.384, 8.111, 20.219], [8.584, 9.054, 24.496], [10.331, 4.128, 22.676], [6.832, 7.906, 24.067], [6.83, 9.382, 22.686], [1.582, 5.243, 22.958], [6.912, 3.07, 18.833], [1.58, 2.839, 20.526], [5.078, 9.053, 24.501], [1.52, 8.055, 20.641], [10.336, 6.656, 22.476], [3.331, 2.661, 24.076], [6.83, 2.664, 24.071], [8.579, 1.368, 24.447], [3.277, 1.691, 20.403], [10.329, 2.662, 24.074], [10.332, 9.382, 22.68], [10.302, 5.615, 18.929], [4.984, 9.502, 19.256], [8.668, 4.257, 19.267], [5.082, 1.366, 24.452], [8.538, 5.552, 20.857], [6.771, 6.939, 20.306], [1.581, -0.003, 22.974], [10.358, 1.707, 20.367], [1.639, 5.488, 20.808], [1.581, 6.607, 24.434], [10.221, 7.035, 20.324], [1.581, 3.806, 24.492], [1.496, 4.348, 19.05], [5.059, 7.115, 16.053], [10.402, 8.376, 18.761], [6.831, 4.129, 22.67], [8.584, 6.613, 24.429], [6.826, 1.408, 22.491], [3.333, 4.126, 22.678], [3.243, 6.913, 20.403], [8.582, 5.246, 22.956], [6.737, 0.064, 18.918], [5.082, 3.81, 24.492], [6.624, 4.862, 16.322], [3.33, 7.904, 24.066], [1.623, 0.304, 20.867], [8.819, 9.708, 18.749], [1.576, 1.363, 24.448], [5.076, 5.432, 20.587], [3.538, 3.825, 14.952], [10.552, 0.384, 18.874], [6.833, 6.659, 22.477], [5.06, 8.066, 20.805], [5.344, 5.312, 13.71], [5.125, 2.807, 20.487], [8.634, 0.289, 20.698], [2.228, 6.844, 14.837], [5.084, 6.612, 24.429], [3.316, 0.372, 18.911], [6.914, 1.542, 20.362], [3.331, 9.38, 22.682], [7.41, 5.784, 18.599], [5.076, 0.343, 20.864], [5.081, 5.245, 22.957], [1.573, 9.54, 19.152], [4.797, 9.62, 17.105], [3.621, 4.177, 12.536], [7.06, 0.243, 16.241], [6.423, 4.048, 14.676], [1.788, 3.408, 15.382], [7.451, 7.071, 14.85], [10.032, 6.529, 14.561], [5.947, 7.754, 18.569], [6.208, 7.429, 12.17], [10.288, 3.123, 18.793], [3.352, 3.197, 18.83], [1.965, 9.167, 17.041], [5.106, 1.31, 15.737], [3.614, 0.184, 16.066], [1.547, 4.521, 16.84], [3.303, 8.327, 18.958], [2.998, 7.386, 16.857], [2.964, 5.872, 18.636], [5.114, 4.089, 19.027], [8.613, 0.732, 17.313], [0.523, 9.141, 11.69], [1.187, 4.585, 13.952], [7.937, 8.67, 17.139], [5.246, 7.831, 13.972]]}, "run_times": ["melt and quench of 2 cells with the learned potential PET-MAD, 64 runs (168 atoms): 3,313 to 7,117 s each on 4 vCPUs (AMD EPYC).", "r²SCAN relaxation, 127 runs (168 atoms): 425 to 18,325 s each on 16 vCPUs (AMD EPYC, Intel Xeon).", "HSE06 single point, 4 runs (168 atoms): 764 to 3,109 s each on 16 vCPUs (AMD EPYC, Intel Xeon)."]}